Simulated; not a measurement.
{"reaction": "Sr(OiPr)2 → Sr(OH)(OiPr) + propene", "what": "Loss of an alkene from OiPr in diisopropoxostrontium, in the gas", "ligands": {"OiPr": "isopropoxo", "OH": "hydroxo"}, "about": "Each species is calculated as one uncharged molecule in vacuum, in its lowest form found, whatever its form in a real solid, liquid or vapour. Molecules are chosen to fill series, and some have never been made.", "series": ["Loss of an alkene from OiPr in M(OiPr)2, in the gas", "Loss of an alkene from X in SrX2, in the gas"], "method": {"program": "The DFT code, in Gaussian basis sets, with all electrons and scalar relativity (X2C).", "structures": "Shapes, conformers and spins were searched with the learned potential OrbMol-v2. The lowest few of each spin were then relaxed in PBE0-D3(BJ), which also gave the harmonic vibrations. That used x2c-TZVPPall on C and H, and the energies' basis on other atoms.", "energies": "Single points on those structures, each with a search for lower electronic states, in x2c-TZVPPall (quadruple zeta from K on) with added diffuse functions, and with no counterpoise correction. Open shells are unrestricted, and so is a singlet where that lowers it. Each species has the spin that is lowest in ωB97M-V, which is the main method. ωB97M(2) is a double hybrid.", "CCSD(T)": "On restricted Hartree–Fock orbitals, in x2c-TZVPPall, plus MP2's change on going to x2c-QZVPPall with added diffuse functions. Hf to Hg instead have cc-pwCVTZ-PP and cc-pwCVQZ-PP, with core potentials. The valence is correlated, with any shells just under it, and the rest is frozen. It isn't extrapolated to a complete basis.", "thermal_terms": "An ideal gas at 1 bar, of rigid rotors with PBE0-D3(BJ)'s unscaled harmonic vibrations. The entropy of modes under about 100 cm⁻¹ is damped by Grimme's formula. Only one conformer counts, so entropies and free energies of floppy molecules are rough. All the methods share these terms, and the spin–orbit shift.", "charges_and_bond_orders": "Intrinsic charges and spin populations come from the DFT code's own form of intrinsic atomic orbitals, and bond orders are Wiberg–Mayer indices in similar orbitals.", "spin_orbit_coupling": "Its shift is that of self-consistent two-component PBE0, in a triple-zeta basis with spin–orbit core potentials on heavy atoms. A light degenerate radical has its first-order lowering instead, and a free F, Cl or Br atom has its hydride's shift plus that lowering (an atom's from the DFT code's built-in PBE atom)."}, "check_against_measurements": "This kind of step is unchecked, as the check had no such case. On 16 measured enthalpies of reductive elimination (of H2, CH4, SiH4 or a halogen, mostly from groups 13 and 14), ωB97M-V is off by a mean of 11 kJ/mol (3.7%), and passes the marks that were set beforehand.", "check_of_the_search": "Of 139 random reactions that were searched again, with 2.5 times the effort and other random starts, 0 of 263 species and 2 of 32 saddles came out over 4 kJ/mol lower. The largest fall in a barrier was 41 kJ/mol (13%). The reaction enthalpies moved by a mean of 0.1 kJ/mol (0.04%). That leaves out 1 whose repeat hadn't ended.", "products_less_reactants": {"enthalpy_at_298_K_kJ_per_mol": {"ωB97M-V": 60.0, "PBE0-D3(BJ)": 71.6, "r²SCAN-D4": 66.7, "ωB97M(2)": 62.9, "CCSD(T)": 60.3}, "agreement": "The 5 values agree on its sign. They span 12 kJ/mol, or 19% of ωB97M-V's.", "its_parts_kJ_per_mol": {"ωB97M-V electronic energy": 70.2, "spin–orbit shift": 0.0, "PBE0-D3(BJ) zero-point energy": -12.5, "heating to 298 K": 2.3}, "PBE0-D3(BJ)_entropy_at_298_K_J_per_mol_K": 176, "ωB97M-V_Gibbs_energy_at_1_bar_kJ_per_mol": {"298 K": 8, "500 K": -30, "700 K": -69}, "D3(BJ)_dispersion's_part_of_PBE0's_value_kJ_per_mol": 8.3}, "barrier": {"path": "One step, in the reactant's spin, in which a hydrogen moves from the alkyl group's second carbon to the ligand's donor atom, whose bond to that group breaks. No other mechanism was searched, and one may be faster.", "search": "It's the lowest found in 40 tries with the learned potential OrbMol-v2, refined in PBE0-D3(BJ). Only the potential's own saddle, which lies close by, was followed downhill to both sides.", "check_against_measurements": "This kind of step is unchecked, as the check had no such case. A check on 9 measured activation energies (of β-hydride elimination from alkyls of B, Al and Ga, and of the decay of SiH4, Si2H6 and GeH4) missed its marks, as only 5 gave a saddle in PBE0. With ωB97M-V added for such saddles, 9 of the same cases give one, and ωB97M-V is off by a mean of 10 kJ/mol (6.3%), and most on Si2H6, whose saddle lies under its products. Its changes between like molecules are 83% off, and too few are clear for a verdict.", "from_the_separate_reactants_to_the_saddle_without_tunnelling": {"enthalpy_at_298_K_kJ_per_mol": {"ωB97M-V": 255.1, "PBE0-D3(BJ)": 252.0, "r²SCAN-D4": 248.8, "ωB97M(2)": 258.1, "CCSD(T)": 256.8}, "agreement": "The 5 values agree on its sign. They span 9 kJ/mol, or 4% of ωB97M-V's.", "its_parts_kJ_per_mol": {"ωB97M-V electronic energy": 271.0, "spin–orbit shift": 0.0, "PBE0-D3(BJ) zero-point energy": -16.2, "heating to 298 K": 0.3}, "PBE0-D3(BJ)_entropy_at_298_K_J_per_mol_K": 0, "ωB97M-V_Gibbs_energy_at_1_bar_kJ_per_mol": {"298 K": 255, "500 K": 255, "700 K": 256}, "D3(BJ)_dispersion's_part_of_PBE0's_value_kJ_per_mol": -0.5}, "saddle_in_PBE0-D3(BJ)": {"imaginary_wavenumber_cm⁻¹": 462, "breaking": [{"bond": "C–H", "length_Å": 1.719, "order": 0.27}, {"bond": "O–C", "length_Å": 1.552, "order": 0.74}], "forming": [{"bond": "O–H", "length_Å": 1.053, "order": 0.57}], "moving_hydrogen's_intrinsic_charge_e": 0.31, "centre's_intrinsic_charge_e": 1.83, "atoms_Å": "Sr 0.000 0.000 0.000; C -1.647 4.030 -0.938; C -2.004 2.780 -1.704; C -3.398 2.321 -1.629; O -1.271 1.597 -1.018; H -0.567 4.157 -0.832; H -2.044 4.904 -1.458; H -2.093 3.996 0.058; H -1.570 2.791 -2.707; H -4.068 2.938 -1.035; H -3.843 1.984 -2.561; H -2.261 1.254 -0.904; C 4.102 0.671 -0.505; C 3.443 -0.233 0.526; C 3.968 -1.657 0.418; O 2.063 -0.211 0.389; H 3.724 1.691 -0.414; H 3.877 0.312 -1.514; H 5.188 0.696 -0.385; H 3.717 0.147 1.525; H 5.050 -1.700 0.567; H 3.493 -2.294 1.166; H 3.742 -2.064 -0.572"}}, "rates": {"method": "Transition-state theory for this one path, with no tunnelling or recrossing. It's capped where the step or its reverse would outrun the collisions of hard spheres 5 Å across. It's the forward rate alone, in the high-pressure limit, so a small molecule at a reactor's pressure can be far slower, and a surface far faster. The rates aren't checked against measurements, and an error of 10 kJ/mol changes one 8-fold at 300 °C. The methods share their entropies, whose error can be tenfold too, and isn't in the spread.", "200 °C": {"log10_of_the_rate_per_s": {"ωB97M-V": -15.2, "PBE0-D3(BJ)": -14.8, "r²SCAN-D4": -14.5, "ωB97M(2)": -15.5, "CCSD(T)": -15.4}, "spread_across_methods_in_powers_of_ten": 1.0, "in_ωB97M-V": {"set_by": "the saddle", "ΔH_kJ_per_mol": 256, "log10_of_the_prefactor_of_exp(−ΔH/RT)_per_s": 13.0}}, "300 °C": {"log10_of_the_rate_per_s": {"ωB97M-V": -10.2, "PBE0-D3(BJ)": -9.9, "r²SCAN-D4": -9.6, "ωB97M(2)": -10.5, "CCSD(T)": -10.4}, "spread_across_methods_in_powers_of_ten": 0.9, "in_ωB97M-V": {"set_by": "the saddle", "ΔH_kJ_per_mol": 256, "log10_of_the_prefactor_of_exp(−ΔH/RT)_per_s": 13.1}}, "400 °C": {"log10_of_the_rate_per_s": {"ωB97M-V": -6.7, "PBE0-D3(BJ)": -6.4, "r²SCAN-D4": -6.2, "ωB97M(2)": -6.9, "CCSD(T)": -6.8}, "spread_across_methods_in_powers_of_ten": 0.7, "in_ωB97M-V": {"set_by": "the saddle", "ΔH_kJ_per_mol": 256, "log10_of_the_prefactor_of_exp(−ΔH/RT)_per_s": 13.2}}}, "species": [{"species": "Sr(OiPr)2", "name": "diisopropoxostrontium", "formula": "C6H14O2Sr", "spin": "singlet", "starts_relaxed": {"by the learned potential": 32, "by DFT, until clearly higher": 3}, "in_PBE0-D3(BJ)": {"bonds_to_the_centre": [{"ligand": "OiPr", "count": 2, "distances_Å": {"Sr–O": 2.152}, "bond_order": 0.33, "relaxed_force_constant_N_per_m": 199, "ligand's_intrinsic_charge_e": -0.96}], "angles_degrees": {"O–Sr–O": [138]}, "centre's_charge_e": {"intrinsic": 1.92, "Bader": 1.64}, "dipole_moment_D": 4.39, "highest_filled_level_eV": -6.27, "orbital_gap_eV": 4.9, "zero_point_energy_kJ_per_mol": 507.6, "entropy_at_298_K_J_per_mol_K": 500, "strongest_harmonic_infrared_bands_[cm⁻¹,km/mol]": [[1026, 205], [1208, 487], [2913, 202], [3029, 117], [3112, 187]], "atoms_Å": "Sr 0.000 0.000 0.000; C -1.165 3.082 -2.624; C -1.974 2.522 -1.461; C -2.265 3.609 -0.434; O -1.323 1.453 -0.877; H -0.970 2.300 -3.360; H -1.685 3.903 -3.124; H -0.202 3.455 -2.260; H -2.946 2.188 -1.869; H -2.820 4.444 -0.870; H -2.851 3.200 0.392; H -1.325 3.996 -0.028; C 4.097 0.717 -0.583; C 3.486 -0.187 0.480; C 4.058 -1.596 0.384; O 2.108 -0.209 0.376; H 3.689 1.726 -0.502; H 3.859 0.332 -1.579; H 5.185 0.777 -0.489; H 3.779 0.219 1.464; H 5.144 -1.603 0.507; H 3.620 -2.234 1.155; H 3.819 -2.027 -0.592"}}, {"species": "Sr(OH)(OiPr)", "name": "hydroxo(isopropoxo)strontium", "formula": "C3H8O2Sr", "spin": "singlet", "starts_relaxed": {"by the learned potential": 32, "by DFT, until clearly higher": 3}, "in_PBE0-D3(BJ)": {"bonds_to_the_centre": [{"ligand": "OH", "count": 1, "distances_Å": {"Sr–O": 2.148}, "bond_order": 0.35, "relaxed_force_constant_N_per_m": 202, "ligand's_intrinsic_charge_e": -0.96}, {"ligand": "OiPr", "count": 1, "distances_Å": {"Sr–O": 2.157}, "bond_order": 0.32, "relaxed_force_constant_N_per_m": 193, "ligand's_intrinsic_charge_e": -0.96}], "angles_degrees": {"O–Sr–O": [141]}, "centre's_charge_e": {"intrinsic": 1.92, "Bader": 1.66}, "dipole_moment_D": 3.81, "highest_filled_level_eV": -6.29, "orbital_gap_eV": 4.99, "zero_point_energy_kJ_per_mol": 285.7, "entropy_at_298_K_J_per_mol_K": 411, "strongest_harmonic_infrared_bands_[cm⁻¹,km/mol]": [[402, 158], [416, 124], [507, 203], [1219, 279], [2910, 99]], "atoms_Å": "Sr 0.000 0.000 0.000; O 0.821 1.608 -1.164; H 1.307 2.228 -1.699; C 1.158 -3.340 2.519; C 0.965 -3.240 1.011; C 2.268 -3.538 0.281; O 0.473 -1.998 0.660; H 0.217 -3.133 3.034; H 1.505 -4.331 2.821; H 1.896 -2.602 2.848; H 0.240 -4.023 0.722; H 2.649 -4.535 0.518; H 2.119 -3.475 -0.799; H 3.028 -2.803 0.562"}}, {"species": "propene", "name": "propene", "formula": "C3H6", "smiles": "C=CC", "spin": "singlet"}], "run_times": ["search over shapes, conformers and spins, with the learned potential OrbMol-v2, 3 runs (9 to 23 atoms): 18 to 82 s each on 4 vCPUs (AMD EPYC).", "PBE0-D3(BJ) relaxations and vibrations, in the DFT code, 2 runs (14 to 23 atoms): 230 to 408 s each on 8 vCPUs (AMD EPYC).", "single points in four functionals, with PBE0's charges and bond orders, in the DFT code, 3 runs (14 to 23 atoms): 79 to 491 s each on 8 vCPUs (AMD EPYC).", "PBE0-D3(BJ) relaxations and vibrations, in the DFT code (9 atoms): 12 s on 4 vCPUs (AMD EPYC).", "single points in four functionals, with PBE0's charges and bond orders, in the DFT code (9 atoms): 27 s on 4 vCPUs (AMD EPYC).", "PBE0 single points without and with spin–orbit coupling, in the DFT code, 2 runs (23 atoms): 17 to 29 s each on 8 vCPUs (AMD EPYC).", "CCSD(T) in a triple-zeta basis, and MP2 in a quadruple-zeta one, in the DFT code, 2 runs (23 atoms): 1,202 to 1,840 s each on 32 vCPUs (Intel Xeon).", "PBE0 single points without and with spin–orbit coupling, in the DFT code, 2 runs (9 to 14 atoms): 4 to 12 s each on 4 vCPUs (AMD EPYC).", "CCSD(T) in a triple-zeta basis, and MP2 in a quadruple-zeta one, in the DFT code (14 atoms): 159 s on 16 vCPUs (AMD EPYC).", "CCSD(T) in a triple-zeta basis, and MP2 in a quadruple-zeta one, in the DFT code (9 atoms): 7 s on 8 vCPUs (AMD EPYC).", "search for the saddle point, with the learned potential OrbMol-v2 (23 atoms): 257 s on 4 vCPUs (Intel Xeon).", "PBE0-D3(BJ) saddle search and vibrations, in the DFT code (23 atoms): 219 s on 8 vCPUs (AMD EPYC)."]}